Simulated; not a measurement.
{"formula": "Bi2TeO6", "space_group": "Cmce", "property": "Bader charges", "method": {"name": "r²SCAN, with Bader's analysis of the density", "program": "our DFT code", "known_error": "In our tests on over 100 crystals, our DFT code's and VASP's mean charges of an element differed by 0.01 e in the median, and by about 0.3 e at most, in perchlorates, where our DFT code's match a calculation with all the electrons."}, "notes": ["Sites are numbered by element in the order of the structure's list, and are given only where an element's atoms differ by 0.05 e or more.", "A Bader charge is not an oxidation state: in a salt it's usually smaller, and in an alloy it also counts how the atoms share the space.", "Our own script averages the atoms' charges, and gives any maximum of the density on a bond between two like atoms of a non-metal or metalloid to those atoms.", "The values leave out spin–orbit coupling.", "The remaining notes are on the crystal's structure and ground state.", "A real form can lie above another if it is made at high pressure or temperature. DFT can also misrank two forms, as r²SCAN puts rutile above anatase, and hcp Co above bcc."], "structure": {"cell": {"a": 5.387, "b": 16.665, "c": 5.386}, "sites": [["Bi", "8f", 0, 0.1729, 0.4869], ["Te", "4a", 0, 0, 0], ["O", "8e", 0.25, 0.2483, 0.25], ["O", "8e", 0.25, 0.4721, 0.25], ["O", "8f", 0, 0.1094, 0.0778]], "relaxed_in": "r²SCAN", "starting_structure": "a calculated one from the Materials Project"}, "values": {"mean_charges_e": {"Bi": 2.01, "Te": 3.46, "O": -1.25}, "charges_of_unlike_sites_e": {"O1": -1.24, "O2": -1.28, "O3": -1.23}, "mean_basin_volumes_Å3": {"Bi": 17.8, "Te": 8.6, "O": 12.8}}, "ground_state": {"method": "r²SCAN", "program": "our DFT code", "energy_above_hull_meV_per_atom": 8, "magnetic_order": "none"}, "notes_on_the_results": {"notes": ["The remaining notes are on the crystal's structure and ground state.", "The crystal lies 8 meV per atom above another structure of this formula, one from our own calculations in space group P2_1/c.", "Without spin–orbit coupling, a wide gap in r²SCAN of an oxide of Bi is typically within about 10% of the measured edge of absorption."]}, "run_times": {"this_property": ["Our DFT code, r²SCAN single point with Bader charges (18 atoms, 200 k-points): 34 s on 4 vCPUs (Intel Xeon)."]}}